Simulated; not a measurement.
{"formula": "Y3Pd7Ga4", "space_group": "C2/m", "property": "orbital make-up of the electronic states", "method": {"name": "r²SCAN, with Löwdin's projections of the states", "program": "our DFT code", "known_error": "In our tests on 61 crystals, our DFT code and VASP agreed within 0.05 eV on a centre and 1 point on a share nine times in ten, but another choice of orbitals often changes a share by 10 to 60% of itself, and typically moves a centre by 0.1 eV, or by 0.3 for an early metal's d and 0.7 for a metal's p."}, "notes": ["Our DFT code projects the states on free atoms' orbitals, made orthogonal by Löwdin's method, and our own script averages over energy, so counts and shares are approximate.", "A shell's centre is the mean energy of the middle 80% of its filled states, over all its element's atoms, and its marks are the means around their 10% and 90% points. Its count includes its share of the bonds, so a formally empty shell has one too.", "Energies are from the Fermi level, and states are counted down to −12 eV, or −17 for Y 4d, Ga 4s and Ga 4p. A shell may have gaps between its marks, so its centre is a mean and needn't be a level. Weight in a distant band can pull a mark far out, and the centre too.", "Densities of states are of both spins, and are converged to about 5%, except beside narrow peaks and in dips. Those at the Fermi level are averaged over about 0.1 eV, so beside a steep edge they take in its tail.", "The rest of the states lies in shells that aren't named, such as most elements' outer s, or in no orbital, as between the atoms. Most metals' empty p shells aren't projected on, so their neighbours' counts and shares take in part of that weight.", "The d shell of Y is wide enough to take in part of the neighbours' states, so its weight in the filled states and at the Fermi level can be too high."], "structure": {"cell": {"a": 15.52, "b": 4.085, "c": 9.575, "beta": 125.17}, "sites": [["Y", "2a", 0, 0, 0], ["Y", "4i", 0.3271, 0, 0.3332], ["Pd", "2c", 0, 0, 0.5], ["Pd", "4i", 0.1633, 0, 0.4253], ["Pd", "4i", 0.3087, 0, 0.9616], ["Pd", "4i", 0.4943, 0, 0.7143], ["Ga", "4i", 0.1135, 0, 0.8356], ["Ga", "4i", 0.3372, 0, 0.729]], "relaxed_in": "r²SCAN", "starting_structure": "a calculated one from the Alexandria database"}, "values": {"filled_shells": {"Y 4d": {"electrons_per_atom": 1.9, "centre_eV": -2.73, "lower_mark_eV": -6.5, "upper_mark_eV": -0.4}, "Pd 4d": {"electrons_per_atom": 9.3, "centre_eV": -3.43, "lower_mark_eV": -4.8, "upper_mark_eV": -2.0}, "Ga 4s": {"electrons_per_atom": 1.2, "centre_eV": -6.95, "lower_mark_eV": -8.4, "upper_mark_eV": -1.8}, "Ga 4p": {"electrons_per_atom": 2.2, "centre_eV": -3.06, "lower_mark_eV": -5.2, "upper_mark_eV": -0.5}}, "states_at_the_fermi_level_per_eV_per_atom": 0.41, "mean_states_per_eV_per_atom_in_ranges_from_the_fermi_level": {"−1.5 to 0 eV": 0.41, "−0.3 to 0 eV": 0.4, "0 to 0.3 eV": 0.52, "0 to 1.5 eV": 0.53}, "shares_at_the_fermi_level_percent": {"Ga 4p": 33, "Y 4d": 29, "Pd 4d": 23, "Ga 4s": 3, "the rest": 12}, "states_at_the_fermi_level_per_eV_per_atom_of_its_element": {"Y 4d": 0.55, "Pd 4d": 0.19, "Ga 4s": 0.038, "Ga 4p": 0.48}}, "ground_state": {"method": "r²SCAN", "program": "our DFT code", "energy_above_hull_meV_per_atom": 5, "magnetic_order": "none"}, "notes_on_the_results": {"notes": ["Within 1.5 eV of the Fermi level the density of states, per eV and atom and averaged over about 0.1 eV, is highest (0.59) at +0.85 eV. Within 1.5 eV of the Fermi level it is lowest (0.33) at −0.65 eV."]}, "run_times": {"this_property": ["Our DFT code, r²SCAN single point with density of states (14 atoms, 10×10×10 k-mesh, 18×18×18 k-mesh for the density of states): 3.4 min on 16 vCPUs (AMD EPYC)."]}}